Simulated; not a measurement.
{"formula": "Sr8SbP4", "space_group": "C2/m", "property": "Bader charges", "method": {"name": "r²SCAN+rVV10, with Bader's analysis of the density", "program": "our DFT code", "known_error": "In our tests on over 100 crystals, our DFT code's and VASP's mean charges of an element differed by 0.01 e in the median, and by about 0.3 e at most, in perchlorates, where our DFT code's match a calculation with all the electrons."}, "notes": ["Sites are numbered by element in the order of the structure's list, and are given only where an element's atoms differ by 0.05 e or more.", "A Bader charge is not an oxidation state: in a salt it's usually smaller, and in an alloy it also counts how the atoms share the space.", "Our own script averages the atoms' charges, and gives any maximum of the density on a bond between two like atoms of a non-metal or metalloid to those atoms.", "Electrons between the atoms, as in an electride, count as an atom's unless the density has a maximum there.", "The values leave out spin–orbit coupling."], "caution": "The crystal's structure or ground state is in some doubt; see the notes after the results.", "values": {"mean_charges_e": {"Sr": 1.35, "Sb": -2.26, "P": -2.13}, "charges_of_unlike_sites_e": {"Sr1": 1.39, "Sr2": 1.23, "Sr3": 1.39, "P1": -2.18, "P2": -2.08}, "mean_basin_volumes_Å3": {"Sr": 28.9, "Sb": 87.7, "P": 52.8}}, "structure": {"cell": {"a": 15.273, "b": 8.958, "c": 10.704, "beta": 133.61}, "sites": [["Sr", "4i", 0.0061, 0, 0.6928], ["Sr", "4i", 0.473, 0, 0.6612], ["Sr", "8j", 0.2324, 0.2262, 0.1661], ["Sb", "2a", 0, 0, 0], ["P", "4h", 0, 0.2561, 0.5], ["P", "4i", 0.281, 0, 0.001]], "relaxed_in": "r²SCAN+rVV10", "starting_structure": "a calculated one from the Alexandria database"}, "ground_state": {"method": "r²SCAN+rVV10", "program": "our DFT code", "energy_above_hull_meV_per_atom": 138, "magnetic_order": "ferromagnetic", "kind_of_order_is_decided_in_this_method": false}, "notes_on_the_results": {"notes": ["The remaining notes are on the crystal's structure and ground state.", "The magnetic order is undecided, since no order with opposed spins was tried. DFT often gives a metal weak moments that the real one lacks, so this one's may not be real."]}, "run_times": {"this_property": ["Our DFT code, r²SCAN+rVV10 single point with Bader charges (13 atoms, 192 k-points, spin-polarised): 1.7 min on 16 vCPUs (Intel Xeon)."]}}